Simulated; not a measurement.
{"property": "core-level binding energies and their shifts (XPS)", "surface": "bare monoclinic ZrO₂(-111)", "species": "SiCl4 (silicon tetrachloride), adsorbed whole. Its Si is bonded to 1 O of the surface; 2 of its Cl are each bonded to 1 Zr of the surface.", "structure_from": "r²SCAN+rVV10 in our DFT code relaxed it, after a search with a learned potential. It's the lowest structure found in which the adsorbate stays whole, but the search also met a lower product of a reaction. In that functional it lies at -1.73 eV from the clean slab and the free adsorbate.", "series": ["Core levels after adsorption of the chlorosilanes on bare monoclinic ZrO₂(-111), changing the number of Cl", "Core levels after adsorption of the methylchlorosilanes on bare monoclinic ZrO₂(-111), changing the number of Cl", "Core levels after adsorption of the compounds SiX4 on bare monoclinic ZrO₂(-111), changing the ligands", "Core levels after adsorption of the compounds MCl4 on bare monoclinic ZrO₂(-111), changing the central atom M", "Core levels after adsorption of SiCl4 on bare oxides, changing the oxide", "Core levels after adsorption of SiCl4 on monoclinic ZrO₂(-111), changing how the surface is ended"], "slab": "The slab was cut from the bulk crystal, with 3 trilayers, of which the lowest is held. Its back is bare and relaxed. Here its cell has 72 O, 36 Zr, Si and 4 Cl in all, on 1.33 nm², which makes 0.75 of the added species per nm².", "definition": "A binding energy is the energy that takes one electron out of that atom's core shell, with the other electrons relaxed and the nuclei held, as in the main line of an X-ray photoelectron spectrum (XPS). It counts from the clean face's vacuum level, with the substrate's own lines held where they are on the clean face, as spectra are aligned in practice. A measured spectrum counts from the sample's Fermi level, and so lies several eV lower, so it's the distances between the lines here, the substrate's included, that compare with one. A shift is this line less the other, so that a positive one is a higher binding energy. Its initial-state part is the change in the depth of the shell's Kohn–Sham level without a hole, and its final-state part is the rest, which is negative where the hole is better screened. Satellites, multiplets and vibrations are left out.", "method": "Plane-wave PAW DFT in VASP 6.6.1, in r²SCAN, HSE06 and PBEsol, all on that one structure, with a cutoff of 450 eV, real-space projectors, Gaussian smearing of 0.05 eV, the Γ point, and the Coulomb kernel cut off across the vacuum. The PAW files are O, Zr_sv, Si_GW and Cl_GW. Each energy is the difference of two self-consistent total energies, with and without the hole (ΔSCF). The hole is spherical and has no spin, and the rest of the core is frozen. The runs have no spin. The electron leaves the slab. Our own classical correction turns the thin slab, with a hole in every cell, into a thick solid with one hole. It treats the hole as a charge in a layered dielectric (after Komsa and Pasquarello, Phys. Rev. Lett. 110, 095505, 2013), whose permittivity is the slab's own answer to a field in r²SCAN. With a hole the bands' fillings are held, with few or no empty bands, so VASP's warnings of too few bands and of their order are expected. The energy is minimised until a step gains under 3 meV, or for at most 16 steps (twice, if those still gain over 30), in PBEsol from the ground state's orbitals, and then in each other functional from the last one's. That aims at the state which grows out of the ground state, though where the hole pulls an empty level down, electrons can drift into it. Charges are Bader's, from critic2, and count the hole's own. They're only a rough guide to a shift, since a hole makes its atom's basin swell, and the border between two atoms of one element moves easily. So a species' gain of Bader electrons overstates what the hole draws from the slab, most of all where its atom is bonded to the surface. A bond here is a distance within about 0.4 Å of the sum of two covalent radii.", "scale": "The calculation gives only differences, so each functional is made to match one measured line of each element, which no shift depends on: Si 2p3/2 at 107.1 eV in SiH4 gas (our estimate from the 107.3 eV that Ozaki et al., 2016 give for Si 2p, which we take for the doublet's centre); Cl 2p3/2 at 207.39 eV in HCl gas (as given by Beach, 1985); Zr 3d5/2 at 178.8 eV from the Fermi level in zirconium (as given by the X-Ray Data Booklet), with HSE06 made to match r²SCAN on ZrCl4 gas instead; O 1s at 539.9 eV in H2O gas (as given by Ozaki et al., 2016). ", "known_errors": "Our lab check was on OH, water and small molecules on oxides, half of them on TiO₂. r²SCAN missed 14 measured shifts between two lines of one element in one sample by 0.30 eV on average, or 11% of their mean size (HSE06 by 0.31 eV and PBEsol by 0.29 eV), and by 1.1 at most, and had the right sign in 14 of the 14 of 0.2 eV or more. It missed 4 distances between lines of unlike elements by 0.34 eV on average, or 0.16% (HSE06 by 0.26 eV and PBEsol by 0.53 eV), and by 0.5 at most. That met our own marks. It had no case like this one, with such a species on this sort of substrate, so these values' errors may be larger. A transition metal's own line in a compound is less sure: r²SCAN missed 6 measured shifts of Ti, Cr, Fe and Co between gases by 0.45 eV on average, or 18% (HSE06 by 0.30 eV). The scale of Zr is set in a metallic crystal, and carries over to other materials less well. On such scales r²SCAN's binding energies of gases were off from measurements by -0.1 to +0.1 eV for Sn, -1.2 to -0.3 eV for Ti, -1.1 to -0.3 eV for Cr, +0.3 to +0.4 eV for Fe and +0.2 to +0.9 eV for Co (at most 0.3%), and no other element was tested. A distance between such a line and another element's has that error too, and shifts between like compounds should be surer. On the molecules by which we chose the PAW files, r²SCAN's shifts differed on average from those of all-electron PySCF, whose whole core relaxes, by 0.18 eV for Si (7%; 6 molecules; 0.11 eV in the final-state part alone), 0.09 eV for Cl (3%; 7 molecules; 0.03 eV in the final-state part alone), 0.05 eV for Zr (2%; 4 molecules; 0.05 eV in the final-state part alone) and 0.03 eV for O (2%; 8 molecules; 0.05 eV in the final-state part alone). In tests on a few insulators and semiconductors, a line moved by 0.03 eV on average and 0.16 at most with the holes twice as far apart, at the same coverage (21 holes, in PBEsol); by 0.03 eV on average and 0.10 at most with a thicker slab (9 holes, in PBEsol); by 0.01 eV on average and 0.08 at most with a finer k-mesh (15 holes, in PBEsol); by 0.03 eV on average and 0.13 at most with a cutoff of 600 eV and exact projectors (9 holes, in r²SCAN). Between our thin slabs of one compound, the distance of the substrate's own lines from each other varies by up to about 0.4 eV (0.7 in SrTiO₃). No shift of a surface species from a free molecule was checked against measurements, and such a one also has the error of the face's vacuum level. The lines are for this coverage, and include the field of the species in the other cells. In three PBEsol tests outside metals, a quarter of the coverage moved a line by 0.14 to 0.37 eV, or 14 to 27% of the species' change to the vacuum level. A line also depends on its structure: bonds 0.02 Å shorter moved one molecule's Hf 4f by 0.22 eV.", "substrate": {"about": "Its own lines are of a hole on one atom near the clean slab's middle, which is only 4 Å under its outermost atoms, moved by their initial-state shifts to the mean of that element's atoms there.", "binding_energy_eV": {"Zr 3d5/2": {"r²SCAN": 186.73, "HSE06": 186.76, "PBEsol": 186.43}, "O 1s": {"r²SCAN": 535.15, "HSE06": 535.18, "PBEsol": 535.34}}, "standard_deviation_of_those_atoms'_levels_in_r²SCAN_eV": {"Zr": 0.09, "O": 0.29}, "electronic_permittivity_in_the_slab's_middle_in_r²SCAN": 4.9, "change_of_the_vacuum_level_from_the_clean_face's_in_r²SCAN_eV": 0.91}, "lines": [{"line": "Si 2p3/2", "atom": "Si1", "which_is": "Si in SiCl4, bonded to 4 Cl, and to O of the surface", "atoms_like_it_with_itself": 1, "bond_lengths_ang": {"Cl": [2.12, 2.12, 2.2, 2.21], "surface O": [1.68]}, "height_over_the_clean_face's_outermost_heavy_atom_ang": 1.7, "binding_energy_eV": {"r²SCAN": 108.15, "HSE06": 108.28, "PBEsol": 107.91}, "shifts": [{"from": "free SiCl4's Si bonded to 4 Cl", "eV": {"r²SCAN": -2.05, "HSE06": -2.0, "PBEsol": -2.07}, "initial-state_part_in_r²SCAN_eV": -0.66, "final-state_part_in_r²SCAN_eV": -1.39}], "in_r²SCAN": {"bader_charge_without_and_with_the_hole_e": [2.93, 2.33], "species'_gain_of_bader_electrons_with_the_hole": 0.3, "correction_for_the_hole's_images_already_included_eV": 2.62}}, {"line": "Cl 2p3/2", "atom": "Cl2", "which_is": "Cl in SiCl4, bonded to Si, and to Zr of the surface", "atoms_like_it_with_itself": 2, "bond_lengths_ang": {"Si": [2.2], "surface Zr": [2.9]}, "height_over_the_clean_face's_outermost_heavy_atom_ang": 1.3, "binding_energy_eV": {"r²SCAN": 204.28, "HSE06": 204.28, "PBEsol": 204.27}, "shifts": [{"from": "free SiCl4's Cl bonded to Si", "eV": {"r²SCAN": -2.44, "HSE06": -2.43, "PBEsol": -2.42}, "initial-state_part_in_r²SCAN_eV": -0.81, "final-state_part_in_r²SCAN_eV": -1.63}], "in_r²SCAN": {"bader_charge_without_and_with_the_hole_e": [-0.74, -0.02], "species'_gain_of_bader_electrons_with_the_hole": 0.17, "range_of_the_like_atoms'_initial-state_shifts_from_this_one_eV": [0.0, 0.14], "correction_for_the_hole's_images_already_included_eV": 2.57}}, {"line": "Cl 2p3/2", "atom": "Cl3", "which_is": "Cl in SiCl4, bonded to Si", "atoms_like_it_with_itself": 1, "bond_lengths_ang": {"Si": [2.12]}, "height_over_the_clean_face's_outermost_heavy_atom_ang": 3.8, "binding_energy_eV": {"r²SCAN": 203.63, "HSE06": 203.64, "PBEsol": 203.67}, "shifts": [{"from": "free SiCl4's Cl bonded to Si", "eV": {"r²SCAN": -3.09, "HSE06": -3.08, "PBEsol": -3.02}, "initial-state_part_in_r²SCAN_eV": -1.83, "final-state_part_in_r²SCAN_eV": -1.26}], "in_r²SCAN": {"bader_charge_without_and_with_the_hole_e": [-0.72, 0.03], "species'_gain_of_bader_electrons_with_the_hole": 0.15, "correction_for_the_hole's_images_already_included_eV": 2.86}}, {"line": "Cl 2p3/2", "atom": "Cl4", "which_is": "Cl in SiCl4, bonded to Si", "atoms_like_it_with_itself": 1, "bond_lengths_ang": {"Si": [2.12]}, "height_over_the_clean_face's_outermost_heavy_atom_ang": 1.9, "binding_energy_eV": {"r²SCAN": 204.08, "HSE06": 204.08, "PBEsol": 204.07}, "shifts": [{"from": "free SiCl4's Cl bonded to Si", "eV": {"r²SCAN": -2.64, "HSE06": -2.64, "PBEsol": -2.62}, "initial-state_part_in_r²SCAN_eV": -1.26, "final-state_part_in_r²SCAN_eV": -1.38}], "in_r²SCAN": {"bader_charge_without_and_with_the_hole_e": [-0.75, 0.0], "species'_gain_of_bader_electrons_with_the_hole": 0.14, "correction_for_the_hole's_images_already_included_eV": 2.66}}, {"line": "Zr 3d5/2", "atom": "Zr5", "which_is": "surface Zr bonded to 6 O, and to Cl of the species", "atoms_like_it_with_itself": 2, "bond_lengths_ang": {"O": [2.05, 2.07, 2.15, 2.19, 2.21, 2.29], "species Cl": [2.68]}, "height_over_the_clean_face's_outermost_heavy_atom_ang": -0.9, "binding_energy_eV": {"r²SCAN": 186.84, "HSE06": 186.89, "PBEsol": 186.49}, "shifts": [{"from": "the substrate's own line", "eV": {"r²SCAN": 0.11, "HSE06": 0.13, "PBEsol": 0.07}, "initial-state_part_in_r²SCAN_eV": 0.08, "final-state_part_in_r²SCAN_eV": 0.03}], "in_r²SCAN": {"bader_charge_without_and_with_the_hole_e": [2.65, 2.68], "correction_for_the_hole's_images_already_included_eV": 2.29}}, {"line": "O 1s", "atom": "O6", "which_is": "surface O bonded to 2 Zr, and to Si of the species", "atoms_like_it_with_itself": 1, "bond_lengths_ang": {"Zr": [2.14, 2.19], "species Si": [1.68]}, "height_over_the_clean_face's_outermost_heavy_atom_ang": 0.0, "binding_energy_eV": {"r²SCAN": 535.58, "HSE06": 535.59, "PBEsol": 535.71}, "shifts": [{"from": "the substrate's own line", "eV": {"r²SCAN": 0.43, "HSE06": 0.41, "PBEsol": 0.37}, "initial-state_part_in_r²SCAN_eV": -0.18, "final-state_part_in_r²SCAN_eV": 0.61}], "in_r²SCAN": {"bader_charge_without_and_with_the_hole_e": [-1.47, -0.89], "correction_for_the_hole's_images_already_included_eV": 2.41}}], "agreement_of_the_functionals": {"shifts_whose_sign_they_agree_on": 5, "shifts_whose_sign_they_disagree_on": 0, "other_shifts_within_0.1_eV_of_zero_in_one_or_more": 1, "their_mean_span": "0.05 eV, or 3% of the shifts' mean size"}, "clean_face's_top_atoms'_binding_energies_in_r²SCAN_eV": ["O bonded to 2 Zr, 0.0 Å deep: 534.21", "Zr bonded to 6 O, 1.4 Å deep: 186.75", "O bonded to 3 Zr, 0.4 Å deep: 534.88", "Zr bonded to 7 O, 1.4 Å deep: 186.50", "O bonded to 4 Zr, 2.1 Å deep: 535.05", "O bonded to 3 Zr, 0.9 Å deep: 534.73", "O bonded to 3 Zr, 2.5 Å deep: 534.99"], "structure": {"about": "In Å, with z along the outward normal. The atoms with lines are numbered, and the rest of the species and the slab's nearest atoms follow.", "cell_ang": [[11.97, 0.0, 0.0], [-4.981, 11.115, 0.0], [0.0, 0.0, 23.0]], "atoms": ["Si1 0.00 0.00 0.00", "Cl2 1.38 1.67 -0.40", "Cl3 0.17 0.37 2.08", "Cl4 0.63 -2.01 0.25", "Zr5 -1.97 0.70 -2.60", "O6 -0.23 -0.22 -1.65", "Cl -2.09 0.69 0.08", "O -0.94 -0.20 -4.14", "O -0.64 2.27 -2.79", "Zr 0.84 -1.14 -3.25", "O -3.72 0.73 -3.85", "O -3.05 2.58 -2.20", "O -3.08 -1.28 -2.28", "O -0.45 -2.72 -2.89", "Zr 1.35 2.82 -3.06", "O 3.36 2.46 -2.38", "O 1.78 0.84 -3.65", "O 2.65 -1.17 -2.20", "Zr -4.97 -0.87 -3.13", "Zr -1.82 4.10 -2.88", "Zr -4.92 2.66 -3.15"]}, "run_times": ["the ground state of a slab in VASP, in PBEsol and then r²SCAN and then HSE06, with its answer to a field (113 atoms): 2,619 s on 16 vCPUs (Intel Xeon).", "a core hole of a slab in VASP, in PBEsol and then r²SCAN and then HSE06, 6 runs (113 atoms): 1,523 to 2,205 s each on 16 vCPUs (AMD EPYC, Intel Xeon)."]}